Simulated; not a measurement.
{"formula": "SrBi3Fe3TiO12", "space_group": "R3", "property": "electronic permittivity and Born charges", "method": {"name": "HSE06 perturbation theory, with the ions held, on the structure from r²SCAN+U (U = 2.5 eV on Fe and 1.4 eV on Ti), in its magnetic order", "program": "dft", "known_error": "In our tests of HSE06 on 15 magnetic insulators, beside four in which it gave no value or didn't finish, the electronic permittivity was typically 6% from the measured one, and no crystal's mean error was much over 10%, except in two compounds of Eu, whose values were 20 and 51% too high."}, "notes": ["The indices and the reflectance, at normal incidence, hold well below the gap and above the vibrations, and the polarisability is by Clausius and Mossotti's relation. A single permittivity is a mean over directions, and the single index and the reflectance follow from the mean electronic permittivity. The principal indices are listed lowest first, and the birefringence is their spread.", "Tensors have x along a and y in the plane of a and b, and a Born tensor is that of the atom at its site's listed position, with a row for each direction of the field. An element's sites are numbered in the structure's order.", "The structure's stability wasn't tested in HSE06.", "The values leave out spin–orbit coupling.", "The remaining notes are on the crystal's structure and ground state.", "In our tests on oxides, the gap in r²SCAN with a U missed measured ones by 0.5 eV on average, and was about as often too wide as too narrow.", "r²SCAN+U can choose the wrong magnetic order, or give one to a crystal that really has none."], "values": {"electronic_permittivity": 5.84, "refractive_index": 2.42, "principal_refractive_indices": [2.33, 2.458, 2.458], "birefringence": 0.128, "reflectance_below_the_gap": 0.172, "electronic_polarisability_Å3_per_formula_unit": 36.6, "electronic_permittivity_tensor": [[6.04, 0, 0], [0, 6.04, 0], [0, 0, 5.43]], "born_charges_e": [{"site": "Sr", "mean": 2.7, "tensor": [[2.7, -0.03, 0], [0.03, 2.7, 0], [0, 0, 2.7]]}, {"site": "Bi1", "mean": 4.69, "tensor": [[4.93, -0.15, 0], [0.15, 4.93, 0], [0, 0, 4.22]]}, {"site": "Bi2", "mean": 4.63, "tensor": [[4.84, -0.17, 0], [0.17, 4.84, 0], [0, 0, 4.19]]}, {"site": "Bi3", "mean": 4.52, "tensor": [[4.75, -0.04, 0], [0.04, 4.75, 0], [0, 0, 4.04]]}, {"site": "Fe1", "mean": 3.91, "tensor": [[4.16, 0.07, 0], [-0.07, 4.16, 0], [0, 0, 3.4]]}, {"site": "Fe2", "mean": 4.05, "tensor": [[4.32, 0.25, 0], [-0.25, 4.32, 0], [0, 0, 3.51]]}, {"site": "Fe3", "mean": 4.39, "tensor": [[4.88, 0.03, 0], [-0.03, 4.88, 0], [0, 0, 3.41]]}, {"site": "Ti", "mean": 5.63, "tensor": [[5.39, 0.19, 0], [-0.19, 5.39, 0], [0, 0, 6.12]]}, {"site": "O1", "mean": -2.97, "tensor": [[-3.88, -0.31, -1.29], [-0.29, -2.54, -0.24], [-1.33, -0.11, -2.49]]}, {"site": "O2", "mean": -2.87, "tensor": [[-2.71, -0.23, -0.56], [-0.07, -3.39, 0.08], [-0.56, 0.19, -2.51]]}, {"site": "O3", "mean": -2.84, "tensor": [[-3.31, 0.44, -0.16], [0.24, -2.71, -0.52], [-0.04, -0.61, -2.5]]}, {"site": "O4", "mean": -2.82, "tensor": [[-1.69, -0.14, -0.23], [-0.01, -3.74, 0.28], [-0.15, 0.58, -3.03]]}]}, "structure": {"cell": {"a": 5.583, "c": 27.643}, "sites": [["Sr", "3a", 0, 0, -0.0003], ["Bi", "3a", 0, 0, 0.2378], ["Bi", "3a", 0, 0, 0.4873], ["Bi", "3a", 0, 0, 0.7373], ["Fe", "3a", 0, 0, 0.1281], ["Fe", "3a", 0, 0, 0.3762], ["Fe", "3a", 0, 0, 0.8796], ["Ti", "3a", 0, 0, 0.6237], ["O", "9b", 0, 0.5632, 0.2592], ["O", "9b", 0.1088, 0.3507, 0.8448], ["O", "9b", 0.1145, 0.7676, 0.0932], ["O", "9b", 0.1272, 0.3556, 0.3441]], "relaxed_in": "r²SCAN+U (U = 2.5 eV on Fe and 1.4 eV on Ti)", "starting_structure": "a calculated one from the Materials Project"}, "ground_state": {"method": "r²SCAN+U", "program": "dft", "energy_above_hull_meV_per_atom": 17, "magnetic_order": "antiferromagnetic"}, "run_times": {"this_property": ["HSE06 single point (40 atoms, 16 k-points, spin-polarised): 75 s on 16 vCPUs (AMD EPYC).", "HSE06 DFPT permittivity and Born charges with their ground state (40 atoms, 16 k-points, further k-points of its own for the field's response, spin-polarised): 27 min on 32 vCPUs (Intel Xeon).", "Together these used 15 vCPU-hours."]}}